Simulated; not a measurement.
{"formula": "Ca2Zn4GaSi3", "space_group": "P-4m2", "property": "optical response and colour of a metal", "method": {"name": "r²SCAN", "program": "dft", "known_error": "In our tests on 21 metals, its reflectance near 633 nm missed the measured one by 4 percentage points in the median, but by 19 to 28 in copper, TiN and AuAl₂, and in an earlier test by 38 in VN."}, "notes": ["The spectrum is that of independent particles, without local fields or spin–orbit coupling. The free electrons' damping isn't calculated, but taken as 0.1 eV. The transitions between bands are smeared by 0.1 eV, and their lifetimes, which would smooth peaks and dips, are left out.", "A reflectance is a flat surface's at normal incidence, and the colour is that of its mirror reflection in daylight. They and ε are means over polarisations. The film is free-standing and has that mean ε, and the sunlight is AM1.5G. The sphere is far smaller than the wavelength, and a value for a range is a mean over photon energy. The dip is the lowest clear local minimum from 390 to 750 nm, and its place is only rough.", "The lowest plasmon is taken as the first energy at which ε₁ rises through zero with an ε₂ under 2, or under 5 if that zero is sharp. The strongest peak of energy loss can lie far higher. Over 8 eV ε₁ often grazes zero, so the plasmon can be many eV wide, and another zero could have counted. Its energy hasn't been tested against measurement."], "structure": {"cell": {"a": 4.121, "c": 10.601}, "sites": [["Ca", "2g", 0, 0.5, 0.2463], ["Zn", "1a", 0, 0, 0], ["Zn", "1b", 0.5, 0.5, 0], ["Zn", "2g", 0, 0.5, 0.6393], ["Ga", "1c", 0.5, 0.5, 0.5], ["Si", "1d", 0, 0, 0.5], ["Si", "2g", 0, 0.5, 0.8642]], "relaxed_in": "r²SCAN", "starting_structure": "a calculated one from the Alexandria database"}, "values": {"unscreened_plasma_energy_of_free_electrons_eV": 4.59, "least_unscreened_plasma_energy_over_polarisations_eV": 1.68, "polarisation_of_plasmon_and_onset": "across c", "lowest_plasmon_eV": 14.07, "interband_onset_eV": null, "reflectance_percent": {"450 nm": 55, "550 nm": 48, "633 nm": 46, "650 nm": 45}, "permittivity_at_633_nm": {"ε1": 13, "ε2": 18}, "dip_in_reflectance": {"wavelength_nm": 740, "reflectance_percent": 41}, "interband_ε2": {"0.5 eV": 22, "0.75 eV": 18, "1 eV": 13, "1.25 eV": 11, "1.5 eV": 11, "2 eV": 19, "3 eV": 26, "5 eV": 6.8}, "colour_CIELAB": {"L*": 75, "a*": 1, "b*": -6, "C*": 6}, "sunlight_absorbed_by_an_opaque_piece_percent": 46, "daylight_through_a_10_nm_film_percent": 21, "width_of_hyperbolic_range_eV": 0.36, "absorption_of_a_small_sphere_in_water_um2_per_um3": {"400 to 700 nm": 9.1, "700 to 1350 nm": 7.3}, "mean_interband_ε2_from_800_to_2500_nm": 14}, "ground_state": {"method": "r²SCAN", "program": "dft", "energy_above_hull_meV_per_atom": 17, "magnetic_order": "none"}, "notes_on_the_results": {"notes": ["The free electrons' plasma energy is 4.59 eV (5.5 across c and 1.7 along c). The plasmon is given for light polarised across c, where the crystal conducts best. That polarisation's ε₁ first rises through zero at 1.52 eV, but with an ε₂ of 9.8 that is too damped to count as a plasmon. The lowest zero that is sharp, or has little loss, is the plasmon at 14.07 eV.", "Up to 8 eV, the mean ε₂ of the transitions between bands has a local peak of 26 at 2.8 eV. For light polarised across c, the ε₂ of the transitions between bands is already over 1 at 0.3 eV, the lowest energy that is looked at, so no onset is given. A clear window, in which it stays under 1 just above the plasmon, is looked for only where the plasmon lies under 5 eV.", "At 633 nm, by axis, ε is 9.1 + 14i across c and 22 + 26i along c. Depending on the polarisation, it reflects 43% across c and 54% along c, a contrast of 11 points.", "Between 0.5 and 5 eV, a small sphere of it in water absorbs with its most prominent peak at 1.47 eV, where its cross-section for each volume is 11 μm² per μm³ and ε is −1.7 + 9.9i for the polarisation that absorbs most. By 5 eV that cross-section has risen further, to 63. The sphere's plasmon needs ε₁ near −3.5 and a small ε₂.", "From 0.79 eV to 1.15 eV the crystal is hyperbolic: ε₁ is negative for one polarisation and positive for another, and in both larger in size than ε₂. The loss matters least at 0.92 eV, where ε is −29 + 16i across c and 20 + 15i along c. Its lower end is set by the positive ε₁, and just beyond it ε is 18 + 18i along c. Its upper end is set by the negative ε₁, and just beyond it ε is −12 + 12i across c. The next widest such range is from 0.40 to 0.68 eV."]}, "run_times": {"this_property": ["r²SCAN single point with independent-particle optics (10 atoms, 324 k-points, 162-point k-mesh for the optics, 110 bands, k·p interpolation between the k-points): 78 s on 4 vCPUs (AMD EPYC)."]}}